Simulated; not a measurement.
{"formula": "Y2Ru2CP2", "space_group": "C2/m", "property": "Bader charges", "method": {"name": "r²SCAN, with Bader's analysis of the density", "program": "our DFT code", "known_error": "In our tests on over 100 crystals, our DFT code's and VASP's mean charges of an element differed by 0.01 e in the median, and by about 0.3 e at most, in perchlorates, where our DFT code's match a calculation with all the electrons."}, "notes": ["A Bader charge is not an oxidation state: in a salt it's usually smaller, and in an alloy it also counts how the atoms share the space.", "Our own script averages the atoms' charges, and gives any maximum of the density on a bond between two like atoms of a non-metal or metalloid to those atoms.", "Electrons between the atoms, as in an electride, count as an atom's unless the density has a maximum there."], "values": {"mean_charges_e": {"Y": 1.74, "Ru": -0.14, "C": -1.26, "P": -0.98}, "mean_basin_volumes_Å3": {"Y": 14.8, "Ru": 16.7, "C": 12.5, "P": 19.9}}, "structure": {"cell": {"a": 10.949, "b": 3.905, "c": 6.654, "beta": 125.9}, "sites": [["Y", "4i", 0.434, 0, 0.6899], ["Ru", "4i", 0.1969, 0, 0.0858], ["C", "2a", 0, 0, 0], ["P", "4i", 0.1758, 0, 0.7068]], "relaxed_in": "r²SCAN", "starting_structure": "a calculated one from the Alexandria database"}, "ground_state": {"method": "r²SCAN", "program": "our DFT code", "energy_above_hull_meV_per_atom": 97, "magnetic_order": "none"}, "run_times": {"this_property": ["Our DFT code, r²SCAN single point with Bader charges (7 atoms, 864 k-points): 10 s on 16 vCPUs (Intel Xeon)."]}}